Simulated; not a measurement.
{"reaction": "[Cu(C₁₀H₁₂N₂O₈)]²⁻ + H₂O ⇌ [Cu(C₁₀H₁₂N₂O₈)(OH)]³⁻ + H⁺", "what": "Loss of a proton from Cu(II) with 1 × ethylenediaminetetraacetate, at a net charge of −2", "ligand": {"name": "ethylenediaminetetraacetate", "as_a_neutral_molecule": "C₁₀H₁₆N₂O₈", "SMILES_without_its_movable_protons,_and_with_its_donors_numbered": "[O-:3]C(=[O:7])C[N:1](CC([O-:4])=[O:8])CC[N:2](CC([O-:5])=[O:9])CC([O-:6])=[O:10]"}, "about": "An equilibrium in water at 25 °C and infinite dilution, of the sort that decides what wet etches, cleans and polishes dissolve and keep in solution. A complex here has one central atom, and is given in its lowest form found, with whatever number of bound waters that has. Ions and ligands are crossed to fill series, so many of these species would really precipitate, polymerise or react further, or form too slowly to be seen, and none of that is considered.", "series": ["Loss of a proton from M(II) with 1 × ethylenediaminetetraacetate, at a net charge of −2", "Loss of a proton from Cu(II) with 1 × L, at a net charge of −2", "Loss of a proton from Cu(II) with n × ethylenediaminetetraacetate, at a net charge of +2 − 4n", "Loss of a proton from Cu(II) with 1 × ethylenediaminetetraacetate, at a net charge of q"], "method": {"solvent": "There are two models of the water, both inside a continuum. The fuller one gives each solute 12 explicit outer waters, beyond any that are bound to its centre. The other has no outer waters. The continuum has no hydrogen bonds, and hydrates small or highly charged ions too weakly, so without outer waters a reaction that neutralises charge is often too favourable by many powers of ten.", "structures": "The learned potential OrbMol-v2, with a cheap continuum and corrections from DFT, searched the number of bound waters, the donors, the protons' places, the shape and the conformation. The lowest forms were then relaxed in B3LYP-D4 by PySCF, in C-PCM water with SMD's radii, with def2-SVP on H to F, def2-TZVP on heavier atoms (less the main groups' f functions), and diffuse functions on N, chalcogens and halogens. They were ranked by their free energy in ωB97M-V, the main method, less 8 kJ/mol for each bound water, which is our estimate of its gain from outer waters. The lowest was given outer waters, as were any close second and any likely form with one or two more bound waters, which may last only among outer ones. The lowest of those was then taken, by that method and the potential's vibrations, or by DFT's own where those were in doubt. It's used in every method. The model with no outer waters uses the form from which that cluster was begun, which needn't be its own lowest. Except under its clusters, a species is described below as it is with no outer waters.", "outer_waters": "The learned potential searched about 250 arrangements of the outer waters on that form, and B3LYP-D4 relaxed the whole of the likeliest cluster in which the solute keeps its protons and ligands. Its vibrations are from one-sided differences of DFT's forces, less the potential's estimate of their anharmonic error. A solute X has the chemical potential of X(H₂O)₁₂, less that of (H₂O)₁₂ at a twelfth of the liquid's concentration. One minimum so stands for the liquid's many arrangements. Bound waters may come off as it relaxes, which leaves more than 12 outer ones, and those further ones are subtracted at water's own chemical potential. The solute's conformation isn't searched again among the waters, so it may keep an inner hydrogen bond that they would really open. A free ligand, or an ion with only water's ligands, usually has the mean of two or three independent searches. Any CCSD(T) value with outer waters is ωB97M-V's, plus what CCSD(T) changes in the reaction without them, in which each proton is for this counted as H₃O⁺ less H₂O. There is none if a species has another form among the waters.", "free_energies": "All methods share the terms for nuclear motion: a rigid rotor with B3LYP-D4's unscaled harmonic vibrations, from differences of its forces, with Grimme's free-rotor entropy for modes under about 100 cm⁻¹. Small imaginary wavenumbers, which waters' nearly free turns often give, count as real. The terms include the spin's multiplicity and the symmetry number, which for a complex and its clusters is that of its donors on the nearest ideal polyhedron, halved if it's chiral and its ligand isn't. A linear complex has the whole molecule's, if that is larger. Other forms, conformers and orbital degeneracy aren't counted. Solutes are at 1 mol/L, and water is the pure liquid.", "stand_ins": "So it searched again, with a closed-shell element standing in for the centre, for the forms and outer waters of [Cu(C₁₀H₁₂N₂O₈)]²⁻, and for the forms and outer waters of [Cu(C₁₀H₁₂N₂O₈)(OH)]³⁻. DFT relaxed both results with the real element, and the second was taken if it was clearly lower or a new form.", "energies": "Final energies are single points by PySCF, in the def2-TZVPD basis with density fitting, in SMD's continuum of water at 25 °C, with SMD18's radii for Br and I and at least 2 Å for each metal. Elements past Kr have def2's scalar-relativistic core potentials, and there is no other relativity, no spin–orbit coupling and no counterpoise correction. The second continuum is C-PCM, with 1.2 times the van der Waals radii (1.32 Å for H, and at least 2.4 Å for metals) and no surface tensions. The values in a vacuum are on the same structures. There most ions with two or more negative charges don't bind their last electrons, which only the basis holds in. Open shells are unrestricted. Several fillings of the centre's open shell were tried where its levels lie close.", "water": "With outer waters, a water molecule's chemical potential is the step from (H₂O)₁₂ to (H₂O)₁₃, by the means of about 16 searches of each. Without them, it's that of one molecule in the continuum, at 55.34 mol/L.", "protons": "With outer waters, the proton's chemical potential is calculated, as the step from (H₂O)₁₂ to H⁺(H₂O)₁₂. Without them it isn't calculated: its hydration free energy is −1112.5 kJ/mol, which Tissandier and colleagues derived from measurements (as given by Kelly, Cramer and Truhlar, J. Phys. Chem. B 111, 408).", "properties": "Charges, spins and Wiberg's bond orders are of ωB97M-V's orbitals in SMD, in intrinsic atomic orbitals that are built on the free atoms' Hartree–Fock orbitals. The frontier levels are that calculation's too, where the lowest empty one is often a diffuse state, and the dipole is about the centre of mass.", "tests": "Of 464 species that were searched again with twice the starts, 13 came out over 14 kJ/mol lower with outer waters, which is 2.5 powers of ten in a constant, and 13 as much higher. The largest fall was 25 kJ/mol. Of 925 searches of outer waters on ions that had several, 1 ended over 25 kJ/mol above their middle one, or the lower of two. Such a stray is left out, but wouldn't be noticed in a complex with a ligand, which nearly always has only one. In 189 reactions with no outer waters, ωB97M-V/def2-QZVPPD was 2.9 kJ/mol from the main method on average (4.2% of their free energies' mean size). In 189 reactions with no outer waters, ωB97M-V by Psi4 was 0.9 kJ/mol from the main method on average (1.3% of their free energies' mean size).", "runs": "The runs below include those on rival forms, whose warnings needn't apply to the forms that are used."}, "results": [{"model": "with 12 outer waters", "equation": "[Cu(C₁₀H₁₂N₂O₈)]²⁻ + H₂O ⇌ [Cu(C₁₀H₁₂N₂O₈)(OH)]³⁻ + H⁺", "known_error": "Against 183 pKa values of complexes and oxoacids that were measured, or follow from measured constants, ωB97M-V's values with 12 outer waters were 1.6 powers of ten off on average (26% of their mean size), with a mean error of −0.3. The other methods' average misses were: PBE0-D3(BJ) 2.2, r²SCAN-D4 2.6, CCSD(T) 2.1 (on 81). Between like-charged cases that differ only in the ion or the ligand, the 1548 changes were off by 55% of their measured mean size, and 90% of the 1221 of a power of ten or more had the right sign. Within one oxidation state, the 563 changes were off by 80% of their measured mean size, and 85% of the 362 of a power of ten or more had the right sign. The check of ωB97M-V, whose marks were 2 powers of ten, 50% and 85%, was missed. For the 5 with this case's charges, the mean error was −0.5, with a standard deviation of 1.5. For the 11 with this ion, the mean error was −1.4, with a standard deviation of 2.6. For the 13 with this ligand, the mean error was −0.3, with a standard deviation of 1.9.", "scatter": "Independent searches of one solute's outer waters scatter by about 6 kJ/mol, which here is a standard deviation of about 1.4 in the value.", "pKa": {"ωB97M-V": 9.8, "PBE0-D3(BJ)": 9.0, "r²SCAN-D4": 8.6}, "agreement": "The 3 methods agree in sign, and span 1.2, or 12% of ωB97M-V's value. They share the structures and the model of the water, whose errors aren't in that spread."}, {"model": "with no outer waters", "equation": "[Cu(C₁₀H₁₂N₂O₈)]²⁻ + H₂O ⇌ [Cu(C₁₀H₁₂N₂O₈)(OH)]³⁻ + H⁺", "known_error": "Against 184 pKa values of complexes and oxoacids that were measured, or follow from measured constants, ωB97M-V's values with no outer waters were 3.7 powers of ten off on average (61% of their mean size), with a mean error of −1.6. The other methods' average misses were: PBE0-D3(BJ) 3.7, r²SCAN-D4 3.6, LC-ωPBE-D3(BJ) 3.8, CCSD(T) 4.3 (on 98). Between like-charged cases that differ only in the ion or the ligand, the 1583 changes were off by 91% of their measured mean size, and 87% of the 1256 of a power of ten or more had the right sign. Within one oxidation state, the 564 changes were off by 118% of their measured mean size, and 85% of the 363 of a power of ten or more had the right sign. The check of ωB97M-V, whose marks were 2 powers of ten, 50% and 85%, was missed. For the 5 with this case's charges, the mean error was +6.5, with a standard deviation of 2.2. For the 11 with this ion, the mean error was −0.8, with a standard deviation of 3.1. For the 13 with this ligand, the mean error was +0.3, with a standard deviation of 4.3.", "pKa": {"ωB97M-V": 17.1, "PBE0-D3(BJ)": 20.4, "r²SCAN-D4": 18.9, "LC-ωPBE-D3(BJ)": 20.3}, "agreement": "The 4 methods agree in sign, and span 3.3, or 19% of ωB97M-V's value. They share the structures and the model of the water, whose errors aren't in that spread.", "in_another_continuum": {"ωB97M-V in C-PCM": 22.0}}], "free_energy's_parts_kJ_per_mol": {"ωB97M-V energy in a vacuum": 1912.9, "ωB97M-V SMD solvation": -678.1, "the protons' cited hydration": -1112.5, "B3LYP-D4 nuclear motion, with spin and symmetry": -24.6, "total with no outer waters": 97.7, "ωB97M-V change to the model with outer waters": -42.0, "total with 12 outer waters": 55.7}, "species": [{"species": "[Cu(C₁₀H₁₂N₂O₈)]²⁻", "spin": "doublet", "spins_tried": ["doublet"], "ωB97M-V_⟨S²⟩": 0.752, "coordination_number": 6, "shape": "distorted octahedral", "opposite_each_other": ["amine N of C₁₀H₁₂N₂O₈ and carboxyl O of C₁₀H₁₂N₂O₈", "amine N of C₁₀H₁₂N₂O₈ and carboxyl O of C₁₀H₁₂N₂O₈", "carboxyl O of C₁₀H₁₂N₂O₈ and carboxyl O of C₁₀H₁₂N₂O₈"], "bonds_to_the_centre": [{"donor": "carboxyl O of C₁₀H₁₂N₂O₈", "B3LYP-D4_lengths_Å": [1.963, 1.963, 2.15, 2.156], "ωB97M-V_bond_orders": [0.22, 0.22, 0.14, 0.14]}, {"donor": "amine N of C₁₀H₁₂N₂O₈", "B3LYP-D4_lengths_Å": [2.27, 2.273], "ωB97M-V_bond_orders": [0.08, 0.08]}], "ωB97M-V_charges_e": {"Cu": 1.39, "C₁₀H₁₂N₂O₈": -3.39}, "ωB97M-V_spin_on_the_centre": 0.76, "ωB97M-V_levels_eV": {"highest filled": -8.419, "lowest empty": 0.148}, "ωB97M-V_dipole_D": 19.84, "ωB97M-V_SMD_solvation_energy_kJ_per_mol": -767.1, "B3LYP-D4_zero_point_energy_kJ_per_mol": 621.0, "symmetry_number": 1.0, "searched": {"relaxations by the learned potential": 2016, "constitutions ranked by DFT": 123, "forms that DFT began to relax": 26}, "other_forms": [{"form": "[Cu(C₁₀H₁₂N₂O₈)(H₂O)]²⁻", "spin": "doublet", "shape": "octahedral", "donors": {"amine N of C₁₀H₁₂N₂O₈": 2, "carboxyl O of C₁₀H₁₂N₂O₈": 3, "H₂O": 1}, "free_energy_above_it_with_no_outer_waters_kJ_per_mol": {"ωB97M-V": 14.4, "PBE0-D3(BJ)": 11.0, "r²SCAN-D4": 10.7, "LC-ωPBE-D3(BJ)": 14.7}}, {"form": "[Cu(C₁₀H₁₂N₂O₈)(H₂O)]²⁻", "spin": "doublet", "shape": "square pyramidal", "donors": {"amine N of C₁₀H₁₂N₂O₈": 2, "carboxyl O of C₁₀H₁₂N₂O₈": 2, "H₂O": 1}, "free_energy_above_it_with_no_outer_waters_kJ_per_mol": {"ωB97M-V": 30.1, "PBE0-D3(BJ)": 22.6, "r²SCAN-D4": 18.4, "LC-ωPBE-D3(BJ)": 25.2}}], "B3LYP-D4_harmonic_wavenumbers_cm⁻¹": "32 36 41 51 70 91 104 128 157 158 177 188 201 224 233 253 273 297 327 345 359 385 390 416 455 459 494 504 539 549 577 592 622 664 715 720 731 737 853 874 923 925 928 932 975 980 983 986 1014 1019 1080 1150 1152 1153 1210 1235 1269 1294 1297 1308 1331 1333 1337 1351 1355 1379 1395 1398 1400 1406 1409 1430 1435 1444 1448 1466 1475 1591 1593 1611 1624 3007 3016 3026 3028 3044 3044 3098 3099 3100 3102 3104 3115", "B3LYP-D4_atoms_Å": "Cu 0.000 0.000 0.000; O 1.415 -0.650 -1.482; C 2.427 -1.265 -1.019; O 3.276 -1.863 -1.718; C 2.605 -1.318 0.510; N 1.915 -0.236 1.202; C 2.589 1.059 1.074; C 1.761 2.165 0.415; O 0.631 1.856 -0.104; O 2.231 3.318 0.394; C 1.464 -0.537 2.567; C 0.260 0.316 2.976; N -0.890 0.111 2.086; C -1.821 1.229 1.990; C -2.544 1.295 0.631; O -1.995 0.729 -0.366; O -3.618 1.937 0.582; C -1.555 -1.183 2.268; C -1.258 -2.227 1.189; O -0.614 -1.859 0.145; O -1.674 -3.387 1.363; H 2.178 -2.279 0.834; H 3.685 -1.345 0.738; H 3.498 0.952 0.460; H 2.925 1.431 2.056; H 2.274 -0.371 3.302; H 1.202 -1.603 2.613; H 0.529 1.381 2.947; H 0.002 0.076 4.024; H -1.259 2.171 2.083; H -2.580 1.219 2.792; H -1.301 -1.626 3.246; H -2.648 -1.048 2.267", "forms_compared_with_outer_waters": {"about": "Each is from its own search, and as DFT left it. Their free energies are by ωB97M-V and the learned potential's vibrations, and are unsure by about 10 kJ/mol. ", "forms": [{"form": "[Cu(C₁₀H₁₂N₂O₈)]²⁻", "spin": "doublet", "shape": "octahedral", "donors": {"carboxyl O of C₁₀H₁₂N₂O₈": 4, "amine N of C₁₀H₁₂N₂O₈": 2}, "free_energy_kJ_per_mol": 0}, {"form": "[Cu(C₁₀H₁₂N₂O₈)(H₂O)]²⁻", "spin": "doublet", "shape": "octahedral", "donors": {"amine N of C₁₀H₁₂N₂O₈": 2, "carboxyl O of C₁₀H₁₂N₂O₈": 3, "H₂O": 1}, "free_energy_kJ_per_mol": 13}]}, "its_clusters_with_outer_waters": [{"hydrogen_bonds_given_to_the_outer_waters": 0, "hydrogen_bonds_taken_from_them": 10, "ωB97M-V_charge_on_them_e": -0.61, "B3LYP-D4_bonds_to_the_centre_Å": {"carboxyl O of C₁₀H₁₂N₂O₈": [1.97, 1.972, 2.058, 2.308], "amine N of C₁₀H₁₂N₂O₈": [2.157, 2.301]}, "ωB97M-V_chemical_potential_less_that_with_no_outer_waters_kJ_per_mol": -25.3}], "the_first_cluster's_B3LYP-D4_atoms_Å": "Cu 0.000 0.000 0.000; O 0.919 -0.578 -1.748; C 2.129 -0.923 -1.632; O 2.785 -1.451 -2.576; C 2.843 -0.756 -0.285; N 2.217 0.241 0.566; C 2.538 1.623 0.216; C 1.335 2.485 -0.184; O 0.212 1.919 -0.395; O 1.509 3.716 -0.310; C 2.173 -0.034 2.004; C 1.003 0.687 2.677; N -0.317 0.319 2.109; C -1.316 1.390 2.214; C -2.348 1.368 1.081; O -2.250 0.476 0.193; O -3.221 2.280 1.098; C -0.814 -0.973 2.612; C -0.515 -2.153 1.698; O -0.238 -1.899 0.475; O -0.587 -3.306 2.168; H 2.788 -1.742 0.202; H 3.910 -0.552 -0.480; H 3.224 1.645 -0.646; H 3.062 2.136 1.040; H 3.102 0.288 2.512; H 2.089 -1.121 2.145; H 1.126 1.772 2.560; H 1.025 0.475 3.759; H -0.807 2.361 2.156; H -1.849 1.361 3.180; H -0.422 -1.188 3.619; H -1.911 -0.939 2.696; O -3.083 3.777 -1.319; H -3.259 3.258 -0.505; H -2.263 4.277 -1.096; O -2.588 1.254 -2.470; H -2.504 0.870 -1.570; H -2.727 2.205 -2.265; O 5.125 -0.087 -3.340; H 5.850 -0.522 -2.867; H 4.323 -0.570 -3.049; O 2.111 -4.397 2.375; H 2.404 -4.438 1.431; H 1.223 -3.995 2.336; O 2.753 -4.741 -0.266; H 1.901 -4.471 -0.687; H 3.449 -4.253 -0.761; O -1.040 -5.515 0.548; H -0.627 -5.199 -0.281; H -0.934 -4.733 1.140; O 1.017 -3.083 -3.882; H 1.704 -2.459 -3.541; H 1.511 -3.779 -4.340; O -0.863 5.172 -0.340; H -1.256 5.052 0.554; H -0.035 4.635 -0.340; O 0.873 -6.965 2.021; H 0.167 -6.575 1.457; H 1.405 -6.178 2.263; O -2.342 4.725 2.002; H -2.687 3.828 1.770; H -1.855 4.598 2.830; O 0.339 -3.952 -1.324; H 0.131 -3.162 -0.775; H 0.501 -3.634 -2.242; O 4.647 -3.321 -1.753; H 4.034 -2.629 -2.096; H 4.916 -3.826 -2.534"}, {"species": "[Cu(C₁₀H₁₂N₂O₈)(OH)]³⁻", "spin": "doublet", "spins_tried": ["doublet"], "ωB97M-V_⟨S²⟩": 0.752, "coordination_number": 6, "shape": "distorted octahedral", "opposite_each_other": ["OH and amine N of C₁₀H₁₂N₂O₈", "amine N of C₁₀H₁₂N₂O₈ and carboxyl O of C₁₀H₁₂N₂O₈", "carboxyl O of C₁₀H₁₂N₂O₈ and carboxyl O of C₁₀H₁₂N₂O₈"], "bonds_to_the_centre": [{"donor": "carboxyl O of C₁₀H₁₂N₂O₈", "B3LYP-D4_lengths_Å": [2.038, 2.051, 2.411], "ωB97M-V_bond_orders": [0.17, 0.17, 0.07]}, {"donor": "amine N of C₁₀H₁₂N₂O₈", "B3LYP-D4_lengths_Å": [2.1, 2.427], "ωB97M-V_bond_orders": [0.18, 0.04]}, {"donor": "OH", "B3LYP-D4_lengths_Å": [1.934], "ωB97M-V_bond_orders": [0.29]}], "ωB97M-V_charges_e": {"Cu": 1.36, "C₁₀H₁₂N₂O₈": -3.56, "OH": -0.81}, "ωB97M-V_spin_on_the_centre": 0.74, "most_positive_proton": {"on": "O", "ωB97M-V_charge_e": 0.358, "B3LYP-D4_bond_length_Å": 0.967}, "ωB97M-V_levels_eV": {"highest filled": -8.18, "lowest empty": 0.603}, "ωB97M-V_dipole_D": 13.53, "ωB97M-V_SMD_solvation_energy_kJ_per_mol": -1476.0, "B3LYP-D4_zero_point_energy_kJ_per_mol": 651.6, "symmetry_number": 0.5, "searched": {"relaxations by the learned potential": 468, "constitutions ranked by DFT": 48, "forms that DFT began to relax": 18}, "B3LYP-D4_harmonic_wavenumbers_cm⁻¹": "31 37 42 58 66 74 79 96 102 115 131 143 153 158 183 187 198 216 226 248 269 296 345 348 367 373 419 437 451 461 497 517 555 567 587 594 615 656 700 713 717 738 761 832 870 905 925 932 934 974 977 984 992 1015 1024 1086 1123 1143 1159 1202 1237 1270 1287 1309 1319 1332 1340 1342 1344 1353 1384 1393 1402 1410 1417 1423 1436 1440 1444 1452 1466 1476 1566 1586 1594 1612 3010 3028 3039 3047 3055 3061 3095 3098 3108 3115 3118 3126 3810", "B3LYP-D4_atoms_Å": "Cu 0.000 0.000 0.000; O 0.147 -1.253 -1.616; C -0.718 -1.206 -2.549; O -0.683 -1.939 -3.564; C -1.907 -0.237 -2.435; N -1.797 0.804 -1.421; C -2.976 0.976 -0.581; C -4.269 1.520 -1.222; O -4.307 1.745 -2.461; O -5.233 1.700 -0.421; C -1.202 2.055 -1.898; C 0.285 1.912 -2.192; N 1.070 1.504 -1.001; C 2.383 0.962 -1.394; C 3.050 0.120 -0.296; O 2.306 -0.373 0.597; O 4.292 -0.053 -0.395; C 1.225 2.619 -0.037; C 0.286 2.558 1.167; O -0.268 1.437 1.420; O 0.152 3.584 1.863; H -2.086 0.180 -3.442; H -2.775 -0.876 -2.207; H -3.226 0.006 -0.122; H -2.719 1.647 0.253; H -1.691 2.417 -2.821; H -1.364 2.826 -1.130; H 0.672 2.867 -2.586; H 0.443 1.157 -2.973; H 3.064 1.769 -1.712; H 2.242 0.294 -2.256; H 2.241 2.600 0.383; H 1.111 3.591 -0.542; O -0.873 -1.376 1.042; H -1.115 -0.988 1.894", "its_clusters_with_outer_waters": [{"hydrogen_bonds_given_to_the_outer_waters": 0, "hydrogen_bonds_taken_from_them": 12, "ωB97M-V_charge_on_them_e": -0.92, "B3LYP-D4_bonds_to_the_centre_Å": {"carboxyl O of C₁₀H₁₂N₂O₈": [2.022, 2.039, 2.418], "amine N of C₁₀H₁₂N₂O₈": [2.102, 2.392], "OH": [1.941]}, "ωB97M-V_chemical_potential_less_that_with_no_outer_waters_kJ_per_mol": -65.3}], "the_first_cluster's_B3LYP-D4_atoms_Å": "Cu 0.000 0.000 0.000; O 0.265 -1.224 -1.609; C -0.627 -1.276 -2.518; O -0.585 -2.080 -3.477; C -1.843 -0.345 -2.449; N -1.822 0.667 -1.400; C -2.984 0.688 -0.526; C -4.332 1.140 -1.105; O -4.465 1.403 -2.322; O -5.280 1.211 -0.256; C -1.350 1.988 -1.828; C 0.139 1.980 -2.142; N 0.969 1.591 -0.974; C 2.302 1.127 -1.400; C 2.996 0.249 -0.360; O 2.328 -0.133 0.637; O 4.195 -0.071 -0.596; C 1.071 2.687 0.019; C 0.124 2.550 1.205; O -0.377 1.394 1.416; O -0.075 3.545 1.929; H -1.960 0.100 -3.450; H -2.707 -1.011 -2.308; H -3.138 -0.320 -0.111; H -2.769 1.338 0.333; H -1.881 2.344 -2.728; H -1.568 2.706 -1.025; H 0.445 2.976 -2.503; H 0.345 1.268 -2.952; H 2.957 1.975 -1.661; H 2.192 0.512 -2.304; H 2.082 2.697 0.451; H 0.918 3.665 -0.462; O -0.756 -1.454 1.039; H -1.259 -1.097 1.787; O 3.376 -2.051 2.247; H 3.027 -1.283 1.726; H 3.891 -2.532 1.569; O -0.462 -4.580 -2.208; H 0.363 -4.396 -1.707; H -0.523 -3.794 -2.795; O 1.739 -3.452 -0.874; H 1.448 -3.507 0.073; H 1.306 -2.627 -1.198; O 0.924 -3.368 1.742; H 1.750 -2.938 2.052; H 0.293 -2.611 1.539; O -1.601 3.133 4.229; H -1.932 2.225 4.066; H -1.057 3.310 3.427; O -4.873 0.807 2.373; H -5.254 1.589 2.799; H -5.003 0.960 1.396; O 5.262 0.116 -3.099; H 5.512 -0.797 -3.303; H 4.858 0.068 -2.196; O -3.517 1.688 -4.876; H -4.244 2.202 -5.258; H -3.770 1.567 -3.931; O -2.247 0.530 3.234; H -1.628 0.877 2.552; H -3.152 0.639 2.859; O -2.217 -3.313 -0.250; H -1.671 -2.609 0.199; H -1.615 -3.744 -0.890; O 4.426 -2.858 -0.349; H 3.502 -3.098 -0.595; H 4.439 -1.878 -0.433; O -7.736 1.969 -1.105; H -7.669 2.139 -2.056; H -6.819 1.694 -0.837"}], "run_times": ["a search by a learned potential (OrbMol-v2, with a cheap continuum), with single points by B3LYP-D4 in C-PCM water in PySCF (42 atoms): 1,837 s on 16 vCPUs (AMD EPYC).", "relaxation of the likeliest forms by B3LYP-D4 in C-PCM water, in PySCF, 3 runs (36 atoms): 569 to 2,997 s each on 16 vCPUs (AMD EPYC, Intel Xeon).", "a search by a learned potential (OrbMol-v2, with a cheap continuum), with single points and forces by B3LYP-D4 in C-PCM water in PySCF, 3 runs (42 to 47 atoms): 3,312 to 4,352 s each on 16 vCPUs (AMD EPYC, Intel Xeon).", "relaxation of the likeliest forms by B3LYP-D4 in C-PCM water, in PySCF, 4 runs (38 to 41 atoms): 766 to 3,633 s each on 32 vCPUs (AMD EPYC, Intel Xeon).", "a search by a learned potential (OrbMol-v2, with a cheap continuum and a closed-shell stand-in for the centre), with single points by B3LYP-D4 in C-PCM water in PySCF (42 atoms): 2,779 s on 16 vCPUs (AMD EPYC).", "a search by a learned potential (OrbMol-v2, with a cheap continuum and a closed-shell stand-in for the centre), with single points and forces by B3LYP-D4 in C-PCM water in PySCF, 3 runs (42 to 47 atoms): 3,617 to 4,869 s each on 16 vCPUs (AMD EPYC, Intel Xeon).", "a search by a learned potential (OrbMol-v2, with a cheap continuum), with single points by B3LYP-D4 in C-PCM water in PySCF (3 atoms): 18 s on 8 vCPUs (AMD EPYC).", "relaxation of the likeliest forms by B3LYP-D4 in C-PCM water, in PySCF (3 atoms): 17 s on 4 vCPUs (AMD EPYC).", "vibrations by B3LYP-D4 in C-PCM water, in PySCF (3 atoms): 5 s on 4 vCPUs (AMD EPYC).", "def2-TZVPD single points in PySCF, in four functionals in SMD water, and in ωB97M-V also in C-PCM and a vacuum (3 atoms): 11 s on 4 vCPUs (AMD EPYC).", "def2-TZVPD single points in PySCF, in four functionals in SMD water, and in ωB97M-V also in C-PCM and a vacuum, 10 runs (33 to 39 atoms): 1,557 to 2,984 s each on 16 vCPUs (AMD EPYC, Intel Xeon).", "vibrations by B3LYP-D4 in C-PCM water, in PySCF, 8 runs (33 to 36 atoms): 1,057 to 2,046 s each on 32 vCPUs (AMD EPYC, Intel Xeon).", "a search for forms with more bound waters by a learned potential (OrbMol-v2, with a cheap continuum), with single points by B3LYP-D4 in C-PCM water in PySCF, 2 runs (36 to 38 atoms): 166 to 169 s each on 16 vCPUs (AMD EPYC).", "a search of outer waters by a learned potential (OrbMol-v2, with a cheap continuum), 4 runs (69 to 72 atoms): 1,795 to 2,396 s each on 32 vCPUs (AMD EPYC).", "relaxation with outer waters by B3LYP-D4 in C-PCM water, in PySCF, 8 runs (69 to 72 atoms): 2,717 to 5,037 s each on 32 vCPUs (AMD EPYC, Intel Xeon).", "a search of outer waters by a learned potential (OrbMol-v2, with a cheap continuum), with a closed-shell stand-in for the centre, 4 runs (69 to 72 atoms): 1,405 to 2,358 s each on 32 vCPUs (AMD EPYC, Intel Xeon).", "def2-TZVPD single points in PySCF, in three functionals in SMD water, 4 runs (69 to 72 atoms): 2,135 to 2,619 s each on 60 vCPUs (AMD EPYC, Intel Xeon).", "vibrations with outer waters by B3LYP-D4 in C-PCM water, in PySCF, 17 runs (69 to 71 atoms): 3,087 to 7,273 s each on 32 vCPUs (AMD EPYC, Intel Xeon)."]}